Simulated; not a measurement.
{"formula": "Fe3Rh4Ir", "space_group": "Pmma", "property": "Bader charges", "method": {"name": "r²SCAN, with Bader's analysis of the density", "program": "our DFT code", "known_error": "In our tests on over 100 crystals, our DFT code's and VASP's mean charges of an element differed by 0.01 e in the median, and by about 0.3 e at most, in perchlorates, where our DFT code's match a calculation with all the electrons."}, "notes": ["Sites are numbered by element in the order of the structure's list, and are given only where an element's atoms differ by 0.05 e or more.", "A Bader charge is not an oxidation state: in a salt it's usually smaller, and in an alloy it also counts how the atoms share the space.", "Our own script averages the atoms' charges, and gives any maximum of the density on a bond between two like atoms of a non-metal or metalloid to those atoms.", "Electrons between the atoms, as in an electride, count as an atom's unless the density has a maximum there.", "The values leave out spin–orbit coupling.", "The remaining notes are on the crystal's structure and ground state.", "r²SCAN puts the magnetic metals Cr, Fe and Co too low in energy beside many of their compounds, so one that has been made can seem unstable, most of all where that element is among its competing phases.", "r²SCAN can give a metal moments that are too large, or that the real one lacks, and can choose the wrong order."], "structure": {"cell": {"a": 8.708, "b": 5.393, "c": 4.55}, "sites": [["Fe", "2a", 0, 0, 0], ["Fe", "2e", 0.25, 0, 0.3644], ["Fe", "2f", 0.25, 0.5, 0.3473], ["Rh", "4h", 0, 0.2489, 0.5], ["Rh", "4k", 0.25, 0.2475, 0.8576], ["Ir", "2b", 0, 0.5, 0]], "relaxed_in": "r²SCAN", "starting_structure": "a calculated one from the Alexandria database"}, "values": {"mean_charges_e": {"Fe": 0.67, "Rh": -0.39, "Ir": -0.42}, "charges_of_unlike_sites_e": {"Fe1": 0.65, "Fe2": 0.63, "Fe3": 0.71}, "mean_basin_volumes_Å3": {"Fe": 10.2, "Rh": 15.0, "Ir": 16.0}}, "ground_state": {"method": "r²SCAN", "program": "our DFT code", "energy_above_hull_meV_per_atom": 78, "magnetic_order": "antiferromagnetic"}, "run_times": {"this_property": ["Our DFT code, r²SCAN single point with Bader charges (32 atoms, 224 k-points, spin-polarised): 3.4 min on 16 vCPUs (Intel Xeon)."]}}